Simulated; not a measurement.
{"formula": "Cs2Pd(SO4)2", "space_group": "P-1", "property": "band gap", "method": {"name": "HSE06, without phonons or spin–orbit coupling, but for the values that name the coupling", "program": "dft", "known_error": "We have no test on such crystals, and in our tests on nine compounds of Pd, Pt or Ir without moments, none an oxide, fluoride or chloride, HSE06 missed the measured gap by 0.3 eV on average, either way."}, "notes": ["If this gap lies between the filled and the empty d levels of Pd, excitations within that shell can absorb light far below it.", "Coordinates of k are in the reciprocal axes of the conventional cell."], "caution": "The crystal's structure or ground state is in some doubt; see the notes after the results.", "structure": {"cell": {"a": 4.911, "b": 7.858, "c": 7.591, "alpha": 74.18, "beta": 77.26, "gamma": 66.36}, "sites": [["Cs", "2i", 0.386, 0.3235, 0.2908], ["Pd", "1a", 0, 0, 0], ["S", "2i", 0.4155, 0.2274, 0.8034], ["O", "2i", 0.2154, 0.1783, 0.9767], ["O", "2i", 0.2662, 0.4216, 0.7069], ["O", "2i", 0.3202, 0.7687, 0.1261], ["O", "2i", 0.5097, 0.089, 0.6878]], "relaxed_in": "r²SCAN", "starting_structure": "a guess, made by putting other elements into another crystal's structure, and relaxing or resizing it with learned potentials"}, "values": {"band_gap_eV": 3.82, "gap_type": "direct", "valence_top_at": "zone-boundary point k = (0.5, 0, 0)", "conduction_bottom_at": "zone-boundary point k = (0.5, 0, 0)", "least_direct_gap_eV": 3.82, "band_gap_with_spin_orbit_eV": 3.78}, "ground_state": {"method": "r²SCAN", "program": "dft", "energy_above_hull_meV_per_atom": 0, "band_gap_eV": 2.21, "magnetic_order": "none"}, "notes_on_the_results": {"notes": ["The gap with spin–orbit coupling is HSE06's, less the 0.04 eV that the coupling takes from the gap in r²SCAN on this structure.", "The remaining notes are on the crystal's structure and ground state.", "The crystal's relaxation moved far from the starting structure."]}, "run_times": {"this_property": ["HSE06 single point with band energies (13 atoms, 45 k-points, bands at 9 k-points): 28 s on 16 vCPUs (Intel Xeon).", "r²SCAN+SOC single point with band energies (13 atoms, 40 k-points, with a search for the band edges over many further k-points): 8 s on 16 vCPUs (AMD EPYC).", "Together these used 9.6 vCPU-minutes.", "Of these, the runs added for a study of the band edges with spin–orbit coupling (methods run: r²SCAN+SOC) used 2.1 vCPU-minutes.", "A calculation may also rest on runs that weren't added for it."]}}